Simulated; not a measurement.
{"formula": "AgP2Se6", "space_group": "C2/c", "property": "electric field gradients and quadrupole couplings", "method": {"name": "r²SCAN+rVV10", "program": "dft", "known_error": "In our tests on 74 crystals, 83 quadrupole couplings of various elements lay typically 10% from the measured ones, and within 25% four times in five, though small ones can be far off."}, "notes": ["The gradients are for atoms at rest. Vzz is the tensor's principal value of largest size. A site's number counts its element's sites in the structure's order."], "caution": "Some of these results are doubtful; see the notes after them.", "values": {"sites": {"Ag": {"Vzz_1e21_V_per_m2": -5.27, "asymmetry": 0.46, "Vzz_axis": "at 19° to its shortest bond (to Se)"}, "P": {"Vzz_1e21_V_per_m2": -2.57, "asymmetry": 0.83}, "Se1": {"Vzz_1e21_V_per_m2": 40.0, "asymmetry": 0.47}, "Se2": {"Vzz_1e21_V_per_m2": 41.3, "asymmetry": 0.29}, "Se3": {"Vzz_1e21_V_per_m2": -49.7, "asymmetry": 0.44}}}, "structure": {"cell": {"a": 12.821, "b": 13.373, "c": 5.966, "beta": 116.72}, "sites": [["Ag", "4e", 0, 0.2229, 0.25], ["P", "8f", 0.2188, 0.4214, 0.2725], ["Se", "8f", 0.0942, 0.0824, 0.6087], ["Se", "8f", 0.1369, 0.2869, 0.0704], ["Se", "8f", 0.1485, 0.4307, 0.5619]], "relaxed_in": "r²SCAN+rVV10", "starting_structure": "a calculated one from the Alexandria database"}, "ground_state": {"method": "r²SCAN+rVV10", "program": "dft", "energy_above_hull_meV_per_atom": 77, "magnetic_order": "none"}, "notes_on_the_results": {"notes": ["By Löwdin's projections, Ag's d orbitals hold 9.82 electrons, and dxy + dx²−y² − (dxz + dyz)/2 − dz² is +0.04, with z along the axis of Vzz. These counts move charge from anions to cations, so they compare only between sites with like neighbours, and to about 0.03 electron. A positive imbalance makes Vzz more positive, but uneven p orbitals, which aren't counted, often outweigh it.", "At P, Se1, Se2 and Se3, a coarser mesh of k-points may change the gradient by up to a quarter, or by 0.04 × 10²¹ V/m² where it is small.", "Where the asymmetry is near 1, Vzz's sign and axis say little."]}, "run_times": {"this_property": ["r²SCAN+rVV10 single point with electric field gradients, 2 runs (18 atoms): 44 s (224 k-points) and 80 s (432 k-points) on 16 vCPUs (Intel Xeon).", "r²SCAN+rVV10 single point (18 atoms, 224 k-points): 59 s on 16 vCPUs (Intel Xeon).", "Together these used 49 vCPU-minutes."]}}